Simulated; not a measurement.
{"formula": "Ti2PtAl", "space_group": "F-43m", "property": "orbital make-up of the electronic states", "method": {"name": "r²SCAN, with Löwdin's projections of the states", "program": "our DFT code", "known_error": "In our tests on 61 crystals, our DFT code and VASP agreed within 0.05 eV on a centre and 1 point on a share nine times in ten, but another choice of orbitals often changes a share by 10 to 60% of itself, and typically moves a centre by 0.1 eV, or by 0.3 for an early metal's d and 0.7 for a metal's p."}, "notes": ["Our DFT code projects the states on free atoms' orbitals, made orthogonal by Löwdin's method, and our own script averages over energy, so counts and shares are approximate.", "A shell's centre is the mean energy of the middle 80% of its filled states, over all its element's atoms, and its marks are the means around their 10% and 90% points. Its count includes its share of the bonds, so a formally empty shell has one too.", "Energies are from the Fermi level, and states are counted down to −12 eV, or −17 for Ti 3d and Al 3p. A shell may have gaps between its marks, so its centre is a mean and needn't be a level. Weight in a distant band can pull a mark far out, and the centre too.", "Densities of states are of both spins, and are converged to about 5%, except beside narrow peaks and in dips. Those at the Fermi level are averaged over about 0.1 eV, so beside a steep edge they take in its tail.", "The rest of the states lies in shells that aren't named, such as most elements' outer s, or in no orbital, as between the atoms. Most metals' empty p shells aren't projected on, so their neighbours' counts and shares take in part of that weight.", "These states are calculated without spin–orbit coupling, which would split Pt 5d.", "The remaining notes are on the crystal's structure and ground state.", "r²SCAN can give a metal moments that are too large, or that the real one lacks, and can choose the wrong order."], "values": {"filled_shells": {"Ti 3d": {"electrons_per_atom": 3.0, "centre_eV": -1.92, "lower_mark_eV": -5.1, "upper_mark_eV": -0.6}, "Pt 5d": {"electrons_per_atom": 8.9, "centre_eV": -4.46, "lower_mark_eV": -5.5, "upper_mark_eV": -2.9}, "Al 3p": {"electrons_per_atom": 2.6, "centre_eV": -3.4, "lower_mark_eV": -6.2, "upper_mark_eV": -1.3}}, "states_at_the_fermi_level_per_eV_per_atom": 0.13, "mean_states_per_eV_per_atom_in_ranges_from_the_fermi_level": {"−1.5 to 0 eV": 0.64, "−0.3 to 0 eV": 0.15, "0 to 0.3 eV": 0.14, "0 to 1.5 eV": 0.88}, "shares_at_the_fermi_level_percent": {"Ti 3d": 62, "Pt 5d": 21, "Al 3p": 7, "the rest": 9}, "states_at_the_fermi_level_per_eV_per_atom_of_its_element": {"Ti 3d": 0.17, "Pt 5d": 0.12, "Al 3p": 0.039}}, "structure": {"cell": {"a": 6.289}, "sites": [["Ti", "4a", 0, 0, 0], ["Ti", "4c", 0.25, 0.25, 0.25], ["Pt", "4b", 0.5, 0.5, 0.5], ["Al", "4d", 0.75, 0.75, 0.75]], "relaxed_in": "r²SCAN", "starting_structure": "a calculated one from the Open Quantum Materials Database"}, "ground_state": {"method": "r²SCAN", "program": "our DFT code", "energy_above_hull_meV_per_atom": 2, "magnetic_order": "ferromagnetic"}, "notes_on_the_results": {"notes": ["Within 1.5 eV of the Fermi level the density of states, per eV and atom and averaged over about 0.1 eV, is highest (1.60) at +0.90 eV. Within 1.5 eV of the Fermi level it is lowest (0.13) at −0.05 eV."]}, "run_times": {"this_property": ["Our DFT code, r²SCAN single point with density of states (4 atoms, 10×10×10 k-mesh, 18×18×18 k-mesh for the density of states, spin-polarised): 38 s on 4 vCPUs (Intel Xeon)."]}}